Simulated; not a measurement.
{"formula": "SbSiTe3", "space_group": "R-3", "property": "band gap", "method": {"name": "HSE06, without phonons or spin–orbit coupling, but for the values that name the coupling", "program": "dft"}, "notes": ["The change that spin–orbit coupling makes to the gap is from HSE06 made self-consistent with it.", "In our tests on 16 gaps under 4 eV, HSE06 with the coupling was 0.2 eV narrower than measured on average, and it can be 1 eV narrower in an ionic crystal.", "Coordinates of k are in the reciprocal axes of the conventional cell."], "values": {"band_gap_eV": 0.92, "gap_type": "direct", "valence_top_at": "zone-boundary point k = (0, 0, 1.5)", "conduction_bottom_at": "zone-boundary point k = (0, 0, 1.5)", "least_direct_gap_eV": 0.92, "band_gap_with_spin_orbit_eV": 0.66, "least_direct_gap_with_spin_orbit_eV": 0.66}, "measured": ["Measured: band gap 0.6 eV (powder, optical absorption edge)."], "structure": {"cell": {"a": 7.204, "c": 21.635}, "sites": [["Sb", "6c", 0, 0, 0.1665], ["Si", "6c", 0, 0, 0.4468], ["Te", "18f", -0.0002, 0.3321, 0.5904]], "relaxed_in": "r²SCAN+rVV10", "starting_structure": "a calculated one from the Open Quantum Materials Database"}, "ground_state": {"method": "r²SCAN+rVV10", "program": "dft", "energy_above_hull_meV_per_atom": 0, "band_gap_eV": 0.72, "band_gap_with_spin_orbit_eV": 0.5, "magnetic_order": "none"}, "notes_on_the_results": {"on_the_method": {"known_error": "In our tests on 27 semiconductors to which it gave under 1 eV, HSE06 missed the measured gap by 0.2 eV on average."}}, "run_times": {"this_property": ["HSE06 single point with band energies, 2 runs (10 atoms, bands at 2 k-points): 34 s (16 k-points) and 67 s (4×4×4 k-mesh) on 16 vCPUs (AMD EPYC).", "HSE06+SOC single point with band energies (10 atoms, 16 k-points, bands at 2 k-points): 2.4 min on 16 vCPUs (AMD EPYC).", "Together these used 66 vCPU-minutes."]}}